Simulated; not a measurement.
{"formula": "BaP10", "space_group": "Cmc2_1", "property": "surface energy and band edges", "of": {"face": "(0 2 1)", "terminations": ["2 P, with Ba (out of BaP) at 0.47 Å and P at 0.78 Å beneath it as cut", "P (out of BaP), with P at 0.95 Å beneath it as cut"]}, "method": {"name": "r²SCAN on a slab", "program": "dft"}, "notes": ["The cut isn't flat, but goes round some atoms.", "The cut breaks 10.1 Ba–P (3.34 to 3.74 Å) and 1.1 P–P (2.19 Å) bonds per nm², besides 2.2 Ba–P (3.93 Å) contacts, for the two new faces together.", "The slab's two sides differ, so its energy and stress are their means, and any pair of numbers is in the order of the terminations.", "The slab is bare and stoichiometric. A learned potential (PET-OMat) chose its cut.", "The remaining notes are on the crystal's structure and ground state.", "The gap in r²SCAN is typically 20 to 30% too narrow, by our tests."], "caution": "Some of these results are doubtful; see the notes after them.", "values": {"mean_surface_energy_J_per_m2": null, "ionisation_energy_eV": null, "electron_affinity_eV": null}, "structure": {"cell": {"a": 6.485, "b": 12.864, "c": 12.119}, "sites": [["Ba", "4a", 0, 0.1868, 0], ["P", "4a", 0, 0.0682, 0.4482], ["P", "4a", 0, 0.0907, 0.726], ["P", "4a", 0, 0.1879, 0.5779], ["P", "4a", 0, 0.3901, 0.4005], ["P", "4a", 0, 0.4087, 0.2234], ["P", "4a", 0, 0.4471, 0.9404], ["P", "8b", 0.2453, 0.3746, 0.8409], ["P", "8b", 0.2496, 0.0228, 0.1906]], "relaxed_in": "r²SCAN", "starting_structure": "a calculated one from the Materials Project", "slab": {"atoms": 66, "thickness_A": 17.0, "surface_cell": {"a": 6.48, "b": 14.1, "gamma": 76.7}}}, "ground_state": {"method": "r²SCAN", "program": "dft", "energy_above_hull_meV_per_atom": 0, "magnetic_order": "none"}, "notes_on_the_results": {"notes": ["As cut, the slab seems to have an electric field inside, from a polar cut or from charge that passes between its sides, and it wasn't relaxed. Another termination of this face needn't have one. Such a field tilts a slab's levels, and makes its energy depend on its thickness. So its figures are unreliable, and none is given as a value."], "on_the_method": {"known_error": "None applies, since it gives no value."}}, "run_times": {"this_property": ["The learned potential PET-OMat, first guess at the structure, which DFT may not use (22 atoms): 12 s on 4 vCPUs (AMD EPYC).", "The learned potential PET-OMat, screening and relaxations of candidate slabs, 5 runs (at most 128 atoms): from 63 s (1 face) to 4.8 min (13 faces) on 16 vCPUs, summing to 12 min.", "r²SCAN relaxation in a fixed cell, 9 runs (cell with vacuum): from 30 s (44 atoms, 6 k-points, 7 steps) to 5.5 min (110 atoms, 18 k-points, 7 steps) on 16 vCPUs (AMD EPYC), summing to 16 min.", "r²SCAN single point, 28 runs: from 14 s (44 atoms, 12 k-points) to 6.0 min (110 atoms, 36 k-points, cell with vacuum) on 16 vCPUs (AMD EPYC), summing to 46 min.", "r²SCAN single point, 7 runs: from 19 s (22 atoms, 32 k-points) to 59 s (22 atoms, 80 k-points) on 4 vCPUs (AMD EPYC), summing to 4.1 min.", "r²SCAN single point with band energies, 3 runs (bands at 14 k-points, cell with vacuum): from 75 s (66 atoms, 12 k-points) to 3.4 min (110 atoms, 10 k-points) on 16 vCPUs (AMD EPYC), summing to 5.9 min.", "r²SCAN single point with band energies, 2 runs (22 atoms, bands at 1 k-point): 21 s (24 k-points) and 30 s (75 k-points) on 4 vCPUs (AMD EPYC).", "HSE06 single point with band energies (22 atoms, 75 k-points, bands at 5 k-points): 61 s on 32 vCPUs (AMD EPYC).", "HSE06 single point, 3 runs (cell with vacuum): from 2.3 min (44 atoms, 2 k-points) to 27 min (44 atoms, 6 k-points) on 16 vCPUs (AMD EPYC), summing to 44 min.", "HSE06 single point (66 atoms, 8 k-points, cell with vacuum): 65 min on 32 vCPUs (AMD EPYC).", "Together these used 68 vCPU-hours.", "These runs were for 8 cuts of its faces together."]}}